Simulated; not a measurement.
{"formula": "Ba6Co5O15", "space_group": "P1", "property": "refractive index and optical absorption", "method": {"name": "r²SCAN+U by independent particles, moved to HSE06's gap, without excitons, local fields, phonons or spin–orbit coupling", "program": "dft", "known_error": "We have no test on magnets, and in our tests on 54 other crystals with direct gaps over 1.2 eV, it missed the refractive index measured below the gap by 3% on average."}, "notes": ["In a magnet one shift for all transitions is crude, and those within an ion's own shell, which colour many such crystals, are missing.", "The onsets share the error of HSE06's gap. In our tests on 44 magnetic insulators of 3d metals, HSE06 missed the measured gap, mostly an edge of absorption, by 0.7 eV on average, and was usually too wide.", "The remaining notes are on the crystal's structure and ground state.", "In our tests on oxides, the gap in r²SCAN with a U missed measured ones by 0.5 eV on average, and was about as often too wide as too narrow.", "r²SCAN+U can choose the wrong magnetic order, or give one to a crystal that really has none.", "With a U, an order of the d orbitals can distort a crystal far more than it really does."], "caution": "The crystal's structure or ground state is in some doubt; see the notes after the results.", "values": {"refractive_index_at_long_wavelengths": 2.25, "electronic_permittivity": 5.07, "refractive_index_at_589_nm": 2.4, "refractive_index_at_589_nm_by_polarisation": {"at 37° from a": 2.29, "at 45° from b": 2.29, "at 51° from b": 2.61}, "birefringence_at_long_wavelengths": 0.233, "birefringence_at_589_nm": 0.322, "abbe_number": null, "onset_of_direct_absorption_at_1_per_μm_eV": 2.76, "onset_above_band_gap_eV": 0.2, "onset_of_direct_absorption_at_10_per_μm_eV": 2.83, "direct_absorption_at_589_nm_per_μm": 0, "efficiency_of_an_ideal_solar_cell_0.5_μm_thick_by_direct_absorption_percent": 8.6}, "structure": {"cell": {"a": 7.148, "b": 7.154, "c": 7.165, "alpha": 88.57, "beta": 88.53, "gamma": 88.76}, "sites": [["Ba", "1a", 0, 0, 0], ["Ba", "1a", 0.1383, 0.5275, 0.828], ["Ba", "1a", 0.3252, 0.3468, 0.3227], ["Ba", "1a", 0.5048, 0.8163, 0.1841], ["Ba", "1a", 0.6724, 0.6724, 0.6533], ["Ba", "1a", 0.8539, 0.1763, 0.4682], ["Co", "1a", 0.0972, 0.7712, 0.4217], ["Co", "1a", 0.2932, 0.9701, 0.6183], ["Co", "1a", 0.494, 0.1763, 0.8335], ["Co", "1a", 0.7093, 0.3776, 0.0349], ["Co", "1a", 0.906, 0.5767, 0.2283], ["O", "1a", 0.0049, 0.5337, 0.4723], ["O", "1a", 0.0444, 0.8758, 0.6607], ["O", "1a", 0.1493, 0.6756, 0.1796], ["O", "1a", 0.1985, 0.0025, 0.3643], ["O", "1a", 0.2399, 0.2092, 0.6886], ["O", "1a", 0.332, 0.7164, 0.5279], ["O", "1a", 0.3769, 0.9314, 0.8645], ["O", "1a", 0.4608, 0.4182, 0.9513], ["O", "1a", 0.5334, 0.0404, 0.5674], ["O", "1a", 0.636, 0.1382, 0.0897], ["O", "1a", 0.6656, 0.4721, 0.2833], ["O", "1a", 0.7547, 0.302, 0.7925], ["O", "1a", 0.7977, 0.6291, 0.9906], ["O", "1a", 0.8598, 0.8204, 0.3293], ["O", "1a", 0.9627, 0.3383, 0.1267]], "relaxed_in": "r²SCAN+U (U = 2.3 eV on Co)", "starting_structure": "a guess, made by putting other elements into another crystal's structure, and relaxing or resizing it with learned potentials"}, "ground_state": {"method": "r²SCAN+U", "program": "dft", "energy_above_hull_meV_per_atom": 0, "magnetic_order": "ferrimagnetic", "kind_of_order_is_decided_in_this_method": false}, "notes_on_the_results": {"notes": ["Every transition is moved up by 1.20 eV, which makes the least direct gap 2.56 eV, as in HSE06. That is also its band gap.", "The transition across r²SCAN+U's least direct gap, at Γ, is forbidden or nearly so: its Kane energy 2|p|²/m is under 0.01 eV. The first transition at that point whose mean Kane energy is 1 eV or more lies 2.02 eV higher.", "Some polarisation reaches 1 per μm at 2.64 eV, and at 2.83 eV all of them do, a spread of 0.19 eV. The first polarisation lies at 37° from a and the last at 40° from a, 65° apart. In between, the strongest absorption falls back to 1.2 per μm, at 2.74 eV.", "Up to 10 eV, the mean ε₂, smoothed by 0.1 eV, has peaks of 5.4 at 4.2 eV, 4.8 at 5.5 eV and 3.8 at 7.0 eV.", "The mean index rises by 0.1729 from 656 to 486 nm, for an Abbe number of 8.1, which doesn't count, since the crystal absorbs at or near those wavelengths.", "Sunlight (AM1.5G) offers 5.5 mA/cm² above the band gap of 2.56 eV, of which a film 500 nm thick on a mirror, with no reflection at its front, absorbs 4.1. With only the radiative loss of a perfect absorber with that gap, a film's efficiency would be 8.6%.", "The remaining notes are on the crystal's structure and ground state.", "The crystal's structure is within 0.1 Å of space group C2.", "The crystal's relaxation began in space group R32 with 26 atoms in the primitive cell, and didn't keep that symmetry.", "The magnetic order is undecided, since the lowest states are too close to rank with confidence.", "The gap depends on the order: in r²SCAN+U and on the same k-points, another state, with opposed spins and no net moment, has a gap that is 0.05 eV wider."]}, "run_times": {"this_property": ["HSE06 single point with band energies, 2 runs (26 atoms, 3×3×3 k-mesh, bands at 8 k-points, spin-polarised): 4.0 to 4.3 min each on 16 vCPUs (AMD EPYC).", "PBEsol+U single point, 2 runs (26 atoms, 8 k-points, spin-polarised): 12 to 41 s each on 4 vCPUs (AMD EPYC).", "PBEsol+U search for the lowest filling of the orbitals (26 atoms, 8 k-points, spin-polarised, light settings): 6.6 min on 4 vCPUs (AMD EPYC).", "r²SCAN+U single point with independent-particle optics (26 atoms, 108 k-points, 253 bands, k·p interpolation between the k-points, spin-polarised): 4.9 min on 16 vCPUs (AMD EPYC).", "r²SCAN+U single point with independent-particle optics (26 atoms, 108 k-points, 1 k-point for the optics, 89 empty bands, spin-polarised): 7.4 min on 16 vCPUs (AMD EPYC).", "Together these used 6.0 vCPU-hours."]}}